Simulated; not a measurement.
{"formula": "Ba4PSe2Br", "space_group": "P2/m", "property": "relaxed structure and formation energy", "method": {"name": "r²SCAN+rVV10", "program": "dft"}, "notes": ["A learned potential took the relaxation's first steps, and DFT finished it. No distortion of lower symmetry was looked for, except any that an order of spins or orbitals brings, so the crystal may be unstable against one.", "The hull is built from a list of measured and predicted phases of these elements, in the same method. Most of those were relaxed by a learned potential and then loosely by DFT, which in a few left the potential's cell as it was.", "A label such as Ba1 counts that element's sites, in the structure's order.", "Our list of phases has no other structure of this formula, so none was compared."], "caution": "Some of these results are doubtful; see the notes after them.", "values": {"formation_energy_eV_per_atom": -2.089, "energy_above_hull_meV_per_atom": 35, "cohesive_energy_eV_per_atom": 4.51, "band_gap_eV": 0.74, "gap_is_direct": true, "least_direct_gap_eV": 0.74, "density_g_per_cm3": 4.69, "volume_Å3_per_atom": 36.18, "magnetic_order": "none", "dimensions_of_bonding": 3, "is_polar": false, "nearest_neighbours_Å": {"Ba–P": 3.2, "Ba–Se": 3.23, "Ba–Br": 3.35}, "neighbours": {"Ba1": "1 P at 3.20 Å, 3 Se (2 at 3.23 and 1 at 3.38 Å) and 2 Br at 3.41 Å [BaPSe₃Br₂ octahedron, angles 87 to 93°]", "Ba2": "3 Se (1 at 3.23 and 2 at 3.38 Å), 2 P at 3.26 Å and 1 Br at 3.35 Å [BaSe₃P₂Br octahedron]", "P": "6 Ba (2 at 3.20 and 4 at 3.26 Å)", "Se1": "6 Ba at 3.23 Å", "Se2": "6 Ba at 3.38 Å", "Br": "6 Ba (2 at 3.35 and 4 at 3.41 Å)"}, "lowest_mixture_of_other_formulas": [{"formula": "BaSe", "space_group": "Fm-3m", "share_of_atoms": 0.5, "formation_energy_eV_per_atom": -2.395, "structure_is_from": "the Materials Project"}, {"formula": "Ba2PBr", "space_group": "R-3m", "share_of_atoms": 0.5, "formation_energy_eV_per_atom": -1.852, "structure_is_by_analogy": true}], "energy_above_that_mixture_meV_per_atom": 35}, "structure": {"cell": {"a": 8.063, "b": 4.685, "c": 8.098, "beta": 108.9}, "sites": [["Ba", "2m", 0.2561, 0, 0.7699], ["Ba", "2n", 0.2448, 0.5, 0.2362], ["P", "1a", 0, 0, 0], ["Se", "1e", 0.5, 0.5, 0], ["Se", "1g", 0.5, 0, 0.5], ["Br", "1f", 0, 0.5, 0.5]], "relaxed_in": "r²SCAN+rVV10", "before_relaxation": {"source": "a calculated one from the Alexandria database", "space_group": "P2/m", "cell": {"a": 8.151, "b": 4.733, "c": 8.214, "beta": 108.78}, "sites": [["Ba", "2m", 0.2563, 0, 0.7721], ["Ba", "2n", 0.2447, 0.5, 0.2355], ["P", "1a", 0, 0, 0], ["Se", "1e", 0.5, 0.5, 0], ["Se", "1g", 0.5, 0, 0.5], ["Br", "1f", 0, 0.5, 0.5]]}}, "notes_on_the_results": {"notes": ["Through its 1 P, 3 Se and 2 Br, Ba1 shares edges with 12 Ba, and corners with 6 Ba (Ba–P/Se/Br–Ba 180°). Through its 2 P, 3 Se and 1 Br, Ba2 shares edges with 12 Ba, and corners with 6 Ba (Ba–Se/P/Br–Ba 180°).", "The formation energy is relative to bcc Ba, black P (measured enthalpies usually start from red P or else from white P, which lies higher), trigonal Se and solid Br₂.", "No moments survive from a start with parallel spins.", "The band gap is direct, at Γ.", "At its size, the gap in r²SCAN+rVV10 is typically 20 to 40% too narrow, by our tests, and can be under half the real one."], "on_the_method": {"known_error": "On compounds with a large volume per atom in our tests, it missed measured formation enthalpies by 0.06 eV per atom and volumes by 1.7% on average. Its competing phases and elements may have used any of our builds. Put on one zero, their energies agreed within 0.13 meV per atom in nine of ten, but about one magnetic run in fifty ended in another state."}}, "run_times": {"relaxation_and_ground_state": ["The learned potential PET-MAD, first guess at the structure, which DFT may not use (8 atoms): 8 s on 4 vCPUs (Intel Xeon).", "r²SCAN+rVV10 single point (8 atoms, 32 k-points, spin-polarised): 18 s on 4 vCPUs (Intel Xeon).", "r²SCAN+rVV10 relaxation, 2 runs (8 atoms): 12 s (54 k-points, 5 steps) and 16 s (128 k-points, 3 steps) on 16 vCPUs (Intel Xeon).", "r²SCAN+rVV10 single point with band energies (8 atoms, 80 k-points, bands at 137 k-points): 9 s on 16 vCPUs (Intel Xeon).", "r²SCAN+rVV10 single point with band energies (8 atoms, 80 k-points, bands at 5 k-points): 14 s on 4 vCPUs (Intel Xeon).", "Together these used 13 vCPU-minutes."]}}